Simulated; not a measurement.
{"material": "Al(111) on BaF₂(110) (fluorite structure)", "family": "metal films on oxides and halides", "design": {"metal": "Al(111)", "substrate": "BaF2(110)"}, "interface": "Al(111) on BaF₂(110) (fluorite structure)", "metal_structure": "fcc", "model": "A clean film on a clean face, at 0 K. It is strained to a common cell with at least six of its atoms to a layer, and never to a smaller one or a multiple of that, even where the two lattices match, so it usually meets the face at many different sites. The work of adhesion is the work to part them, or twice the metal's surface energy if that is less. The contact angle follows from it by the Young–Dupré equation.", "method": "r²SCAN+rVV10 with PAW at 450 eV, in the DFT code. The learned potential PET-MAD searched for the face's reconstruction and the film's placing, and DFT relaxed the lowest that it found, with the ceramic's lower half held and the film's outer layers rigid. There is no dipole correction. Each material's crystal and surface energy, and an insulator's band edges, were calculated once beforehand, and aren't among this design's timed runs.", "check_against_measurements": {"summary": "The work of adhesion was compared with published wetting, mostly read at second hand (Harding 1970, Ogino 1973, Li 1992, Gladkikh 2015, and others). Nearly all is of liquid drops, whose works were divided by 0.78, the median ratio of the liquids' measured tensions to the calculated surface energies. On 46 pairs, changes were 0.73 J/m² off, against 0.84 for predicting none, but changes of substrate alone were no better than predicting none, and Fe, Co and Ni on silica came out about 1 J/m² too low. So the least change is supported only for a change of metal. A single contact angle, fitted to all pairs, does better, at 0.60. Pairs that reacted in the laboratory were left out, though some are allowed here, such as Ti on MgO. The angle was not scored, and the height and the barrier are unchecked. Three pairs that were found later, on Y₂O₃ and BaTiO₃, were missed by 0.4 to 0.6 J/m², and leave those figures nearly as they are. Only 16 of the listed crystals were compared, so the rest are unchecked, as are films of Sb, Bi and compounds.", "properties": {"work of adhesion": {"bar": "missed, with an error in a change of 0.73 J/m² where at most 0.45 was allowed, and 73% of signs right where 80% were needed", "least_change_taken_as_resolved": "0.8 J/m²"}}, "failed": {"a work of adhesion's change between two substrates": "an error in a change of 0.68 J/m², against a bar of 0.45 and 0.60 for predicting no change"}}, "work_of_adhesion_J_per_m2": 0.45, "work_to_part_J_per_m2": 0.45, "work_to_part_before_sides_relax_J_per_m2": 1.13, "work_to_part_by_PET_MAD_J_per_m2": 0.39, "given_back_as_sides_relax_J_per_m2": {"film": 0.14, "ceramic": 0.53}, "contact_angle_degrees": 124, "metal_surface_energy_J_per_m2": 1.03, "ceramic_surface_energy_mean_of_both_faces_J_per_m2": 0.6, "first_layer_above_highest_ceramic_atom_angstrom": 2.18, "first_layer_to_nearest_ceramic_atom": {"Al–F": {"least_angstrom": 1.85, "mean_angstrom": 3.15, "film_atoms": 15, "film_atoms_near_the_least": 4, "near_means_within_angstrom": 0.35}, "Al–Ba": {"least_angstrom": 3.24, "mean_angstrom": 3.75, "film_atoms": 15, "film_atoms_near_the_least": 4, "near_means_within_angstrom": 0.35}}, "in_the_top_angstrom_of_a_cell_of_the_bare_face": "2 F and 1 Ba", "area_angstrom2": 107.4, "film_principal_strains": [0.0297, 0.0088], "angle_as_laid_between_film_shortest_in_plane_bond_and_face_shortest_repeat_degrees": 25.2, "k_mesh": [4, 2, 1], "electron_barrier_with_HSE06_edges_eV": 2.53, "ceramic_HSE06_gap_on_its_mesh_eV": 8.87, "barrier_range_over_the_middle_atoms_eV": 0.97, "barrier_definition": "The bulk's HSE06 conduction edge, lined up on the electrostatic potential at the slab's middle atoms, less the slab's r²SCAN+rVV10 Fermi level. The range is the span of those atoms' line-ups. That span is between single sites of a thin, relaxed slab, and isn't the mean's error. In 173 test designs the innermost atoms alone moved the mean by at most about 0.25 eV.", "bulk_HSE06_and_r2SCAN_edges_seconds_on_16_CPUs": 5, "structure_relaxed_by_PET_MAD": {"cell_angstrom": [[4.357, 6.162, 0.0], [-13.071, 6.162, 0.0], [0.0, 0.0, 27.581]], "elements": ["F", "F", "F", "F", "Ba", "Ba", "Ba", "Ba", "F", "F", "F", "F", "F", "F", "F", "F", "Ba", "Ba", "Ba", "Ba", "F", "F", "F", "F", "F", "F", "F", "F", "Ba", "Ba", "Ba", "Ba", "F", "F", "F", "F", "F", "F", "F", "F", "Ba", "Ba", "Ba", "Ba", "F", "F", "F", "F", "Al", "Al", "Al", "Al", "Al", "Al", "Al", "Al", "Al", "Al", "Al", "Al", "Al", "Al", "Al", "Al", "Al", "Al", "Al", "Al", "Al", "Al", "Al", "Al", "Al", "Al", "Al", "Al", "Al", "Al", "Al", "Al", "Al", "Al", "Al", "Al", "Al", "Al", "Al", "Al", "Al", "Al", "Al", "Al", "Al", "Al", "Al", "Al", "Al", "Al", "Al", "Al", "Al", "Al", "Al", "Al", "Al", "Al", "Al", "Al"], "positions_angstrom": [[-6.535, 7.587, 5.513], [-2.178, 7.587, 5.513], [-10.891, 7.587, 5.513], [-2.178, 1.425, 5.513], [-8.714, 6.162, 5.547], [-4.357, 6.162, 5.547], [4.356, 6.162, 5.547], [-0.001, 6.162, 5.547], [-6.533, 10.894, 5.5], [-6.533, 4.732, 5.5], [2.181, 4.732, 5.5], [-2.176, 4.732, 5.5], [-8.714, 10.783, 7.596], [-8.714, 4.621, 7.596], [-0.0, 4.621, 7.596], [-4.357, 4.621, 7.596], [-6.535, 9.242, 7.596], [-6.535, 3.081, 7.596], [2.178, 3.081, 7.596], [-2.178, 3.081, 7.596], [-8.714, 7.702, 7.596], [-4.357, 7.702, 7.596], [-0.0, 1.54, 7.596], [-0.0, 7.702, 7.596], [-6.481, 7.671, 9.75], [-2.053, 7.678, 9.848], [-11.102, 7.774, 9.916], [-2.161, 1.512, 9.974], [-8.717, 6.179, 9.787], [-4.344, 6.138, 9.784], [0.01, -0.018, 9.751], [0.006, 6.188, 9.757], [-6.653, 10.803, 9.854], [-6.581, 4.649, 9.752], [2.181, 4.659, 9.971], [-1.942, 4.552, 9.918], [-8.51, 10.836, 12.786], [-8.747, 4.589, 11.806], [-0.042, 4.497, 12.784], [-4.359, 4.187, 11.515], [-6.389, 9.149, 11.903], [-2.308, 9.32, 11.901], [2.285, 3.083, 12.039], [-2.251, 3.085, 12.041], [-8.69, 8.094, 11.554], [-4.301, 7.717, 11.806], [0.1, 1.628, 12.775], [-0.136, 7.61, 12.758], [-8.551, 13.853, 14.657], [-8.792, 16.921, 14.672], [-6.054, 12.635, 15.232], [-6.339, 15.563, 15.391], [-10.857, 12.305, 15.249], [-3.307, 11.497, 15.252], [-3.678, 14.324, 15.265], [-8.372, 10.934, 14.628], [-0.583, 10.27, 15.264], [-0.944, 13.108, 15.247], [-5.652, 9.84, 15.333], [2.069, 9.039, 15.397], [1.784, 11.97, 15.217], [-2.958, 8.628, 15.33], [-0.261, 7.505, 14.598], [-9.168, 12.418, 17.458], [-9.404, 15.289, 17.531], [-6.614, 11.196, 17.519], [-6.896, 14.024, 17.519], [-7.193, 16.973, 17.512], [-3.949, 9.983, 17.55], [-4.268, 12.84, 17.524], [-4.537, 15.74, 17.515], [-1.288, 8.714, 17.512], [-1.625, 11.615, 17.519], [-1.931, 14.474, 17.523], [1.252, 7.492, 17.503], [1.0, 10.411, 17.524], [0.711, 13.256, 17.517], [3.342, 12.012, 17.474], [-9.849, 10.914, 19.778], [-10.139, 13.789, 19.778], [-7.235, 9.681, 19.778], [-7.525, 12.557, 19.778], [-7.816, 15.432, 19.778], [-4.621, 8.449, 19.778], [-4.911, 11.324, 19.778], [-5.202, 14.2, 19.778], [-2.006, 7.217, 19.778], [-2.297, 10.092, 19.778], [-2.587, 12.967, 19.778], [0.608, 5.984, 19.778], [0.317, 8.86, 19.778], [0.027, 11.735, 19.778], [2.641, 10.503, 19.778], [-8.493, 13.926, 22.081], [-8.784, 16.801, 22.081], [-5.879, 12.694, 22.081], [-6.17, 15.569, 22.081], [-10.817, 12.283, 22.081], [-3.265, 11.461, 22.081], [-3.556, 14.337, 22.081], [-8.203, 11.05, 22.081], [-0.651, 10.229, 22.081], [-0.942, 13.104, 22.081], [-5.589, 9.818, 22.081], [1.963, 8.997, 22.081], [1.672, 11.872, 22.081], [-2.975, 8.586, 22.081], [-0.361, 7.354, 22.081]]}, "structure_relaxed_by_DFT": {"cell_angstrom": [[4.357, 6.162, 0.0], [-13.071, 6.162, 0.0], [0.0, 0.0, 27.581]], "elements": ["F", "F", "F", "F", "Ba", "Ba", "Ba", "Ba", "F", "F", "F", "F", "F", "F", "F", "F", "Ba", "Ba", "Ba", "Ba", "F", "F", "F", "F", "F", "F", "F", "F", "Ba", "Ba", "Ba", "Ba", "F", "F", "F", "F", "F", "F", "F", "F", "Ba", "Ba", "Ba", "Ba", "F", "F", "F", "F", "Al", "Al", "Al", "Al", "Al", "Al", "Al", "Al", "Al", "Al", "Al", "Al", "Al", "Al", "Al", "Al", "Al", "Al", "Al", "Al", "Al", "Al", "Al", "Al", "Al", "Al", "Al", "Al", "Al", "Al", "Al", "Al", "Al", "Al", "Al", "Al", "Al", "Al", "Al", "Al", "Al", "Al", "Al", "Al", "Al", "Al", "Al", "Al", "Al", "Al", "Al", "Al", "Al", "Al", "Al", "Al", "Al", "Al", "Al", "Al"], "positions_angstrom": [[-6.535, 7.587, 5.513], [-2.178, 7.587, 5.513], [-10.891, 7.587, 5.513], [-2.178, 1.425, 5.513], [-8.714, 6.162, 5.547], [-4.357, 6.162, 5.547], [4.356, 6.162, 5.547], [-0.001, 6.162, 5.547], [-6.533, 10.894, 5.5], [-6.533, 4.732, 5.5], [2.181, 4.732, 5.5], [-2.176, 4.732, 5.5], [-8.714, 10.783, 7.596], [-8.714, 4.621, 7.596], [0.0, 4.621, 7.596], [-4.357, 4.621, 7.596], [-6.535, 9.242, 7.596], [-6.535, 3.081, 7.596], [2.178, 3.081, 7.596], [-2.178, 3.081, 7.596], [-8.714, 7.702, 7.596], [-4.357, 7.702, 7.596], [0.0, 1.54, 7.596], [0.0, 7.702, 7.596], [-6.41, 7.583, 9.689], [-2.227, 7.59, 9.692], [-11.152, 7.675, 9.884], [-2.015, 1.458, 9.868], [-8.723, 6.289, 9.755], [-4.342, 6.013, 9.755], [0.012, -0.181, 9.837], [-0.003, 6.355, 9.834], [-6.496, 10.872, 9.712], [-6.647, 4.727, 9.698], [2.034, 4.698, 9.873], [-1.915, 4.652, 9.898], [-8.476, 10.937, 12.586], [-8.73, 4.581, 11.663], [-0.064, 4.479, 12.613], [-4.359, 3.262, 10.414], [-6.387, 9.198, 11.715], [-2.304, 9.252, 11.701], [2.278, 3.114, 11.856], [-2.289, 3.041, 11.85], [-8.699, 8.95, 10.504], [-4.317, 7.706, 11.67], [0.06, 1.662, 12.609], [-0.223, 7.522, 12.582], [-8.573, 13.911, 14.476], [-8.835, 16.885, 14.476], [-5.988, 12.675, 14.826], [-6.322, 15.611, 15.095], [-10.906, 12.325, 14.876], [-3.316, 11.494, 14.856], [-3.669, 14.343, 14.853], [-8.338, 11.011, 14.425], [-0.647, 10.298, 14.848], [-1.004, 13.147, 14.871], [-5.655, 9.857, 15.006], [1.955, 9.062, 15.086], [1.633, 11.957, 14.799], [-3.012, 8.627, 14.998], [-0.355, 7.455, 14.426], [-9.17, 12.459, 17.04], [-9.4, 15.333, 17.118], [-6.64, 11.234, 17.14], [-6.907, 14.049, 17.163], [-7.205, 17.019, 17.174], [-3.965, 10.014, 17.184], [-4.292, 12.87, 17.111], [-4.536, 15.78, 17.132], [-1.285, 8.725, 17.116], [-1.649, 11.636, 17.128], [-1.958, 14.493, 17.161], [1.248, 7.512, 17.16], [0.972, 10.45, 17.159], [0.684, 13.27, 17.151], [3.329, 12.05, 17.036], [-9.866, 10.957, 19.39], [-10.157, 13.832, 19.39], [-7.252, 9.725, 19.39], [-7.543, 12.6, 19.39], [-7.833, 15.475, 19.39], [-4.638, 8.492, 19.39], [-4.929, 11.368, 19.39], [-5.219, 14.243, 19.39], [-2.024, 7.26, 19.39], [-2.315, 10.135, 19.39], [-2.605, 13.011, 19.39], [0.59, 6.028, 19.39], [0.299, 8.903, 19.39], [0.009, 11.778, 19.39], [2.623, 10.546, 19.39], [-8.511, 13.969, 21.693], [-8.802, 16.845, 21.693], [-5.897, 12.737, 21.693], [-6.188, 15.612, 21.693], [-10.835, 12.326, 21.693], [-3.283, 11.505, 21.693], [-3.573, 14.38, 21.693], [-8.221, 11.094, 21.693], [-0.669, 10.272, 21.693], [-0.959, 13.148, 21.693], [-5.607, 9.862, 21.693], [1.945, 9.04, 21.693], [1.655, 11.915, 21.693], [-2.992, 8.629, 21.693], [-0.378, 7.397, 21.693]]}, "notes_on_the_results": {"warnings": ["The ceramic's top, from which the height is taken, is at its highest F, and 0.70 Å above the bare face's. Of the atoms in its outer 1 Å, 4 of 8 F have risen by 0.67 to 0.70 Å, 4 of 8 F have sunk by 0.24 to 1.50 Å and 2 of 4 Ba have sunk by 0.13 to 0.15 Å. The rest have kept their heights within 0.1 Å."]}, "run_times": ["search of a film's placings with PET-MAD (108 atoms): 80 s on 16 vCPUs (AMD EPYC).", "r²SCAN+rVV10 relaxation of a slab, 6 runs (48 to 108 atoms): 31 to 866 s each on 16 vCPUs (AMD EPYC, Intel Xeon).", "r²SCAN+rVV10 levels of a slab (108 atoms): 45 s on 16 vCPUs (AMD EPYC)."]}